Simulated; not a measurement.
{"formula": "Sr6InAl2", "space_group": "Immm", "property": "a calculation that gave no result", "of": {"calculation": "the spins' linear response", "settings": {"transition": "Curie", "functional": "r2SCAN"}}, "method": {"name": "the spins' linear response, for the crystal as relaxed in r²SCAN", "program": "dft"}, "caution": "The crystal's structure or ground state is in some doubt; see the notes after the results.", "structure": {"cell": {"a": 10.822, "b": 11.03, "c": 11.922}, "sites": [["Sr", "8l", 0, 0.2957, 0.325], ["Sr", "8m", 0.1972, 0, 0.2459], ["Sr", "8n", 0.1831, 0.2736, 0], ["In", "2a", 0, 0, 0], ["In", "2c", 0.5, 0.5, 0], ["Al", "4e", 0.3719, 0, 0], ["Al", "4j", 0.5, 0, 0.3917]], "relaxed_in": "r²SCAN", "starting_structure": "a calculated one from the Alexandria database"}, "ground_state": {"method": "r²SCAN", "program": "dft", "energy_above_hull_meV_per_atom": 59, "magnetic_order": "ferromagnetic"}, "notes_on_the_results": {"notes": ["The calculation in r²SCAN gave no ordering temperature. The order doesn't hold on the finer mesh, since some of its spins turn over, so there are no values.", "The remaining notes are on the crystal's structure and ground state.", "DFT often gives a metal weak moments that the real one lacks, so this one's may not be real."]}, "run_times": {"this_calculation": ["r²SCAN single point (18 atoms, 3×3×3 k-mesh, spin-polarised, light settings): 39 s on 4 vCPUs (AMD EPYC).", "r²SCAN single point with exchange couplings (18 atoms, 5×5×5 k-mesh, spin-polarised): 32 min on 16 vCPUs (AMD EPYC).", "Together these used 8.7 vCPU-hours."]}}